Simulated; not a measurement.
{"formula": "Na2Pd3In", "space_group": "R-3m", "property": "plasma frequency and Fermi velocity", "method": {"name": "r²SCAN", "program": "The DFT code and BoltzTraP2 26.3.1", "known_error": "In our tests on 28 metals, its plasma frequencies missed the measured ones by 13% in the median and were mostly too high, most of all in the magnets Fe and FeSn, at 1.7 and 2.6 times the measured."}, "notes": ["BoltzTraP2 interpolated the bands from 189 irreducible k-points. The sums over the Fermi surface are at 300 K, without spin–orbit coupling. The plasma frequency is Drude's, unscreened. All electrons are taken to have one mean free path λ, which isn't calculated. Correlations that make electrons heavier are left out."], "structure": {"cell": {"a": 5.546, "c": 12.959}, "sites": [["Na", "6c", 0, 0, 0.3803], ["Pd", "9d", 0.5, 0, 0.5], ["In", "3a", 0, 0, 0]], "relaxed_in": "r²SCAN", "starting_structure": "a calculated one from the Alexandria database"}, "values": {"plasma_frequency_eV": 4.76, "rms_fermi_velocity_1e5_m_per_s": 6.93, "resistivity_times_mean_free_path_1e-16_ohm_m2": 16.1, "lowest_plasma_frequency_eV": 4.14, "highest_plasma_frequency_eV": 5.8, "resistivity_times_mean_free_path_along_best_axis_1e-16_ohm_m2": 12.3, "resistivity_times_mean_free_path_along_worst_axis_1e-16_ohm_m2": 19.1}, "ground_state": {"method": "r²SCAN", "program": "dft", "energy_above_hull_meV_per_atom": 23, "magnetic_order": "none"}, "notes_on_the_results": {"notes": ["The plasma frequency is 4.14 eV in the ab plane and 5.80 along c, with a root mean square of 4.76. On their own k-mesh, these sums have 0.35 states per eV and atom at the Fermi level.", "The resistivity times λ is 19.1 × 10⁻¹⁶ Ω m² in the ab plane and 12.3 along c, with a harmonic mean of 16.1.", "The remaining notes are on the crystal's structure and ground state.", "The crystal lies 23 meV per atom above another structure of this formula, one from our own calculations in space group P4_332."]}, "run_times": {"this_property": ["r²SCAN single point with band energies, 2 runs (6 atoms, 432 k-points): 16 s (bands at 77 k-points) and 24 s (bands at 189 k-points) on 4 vCPUs (Intel Xeon).", "r²SCAN single point with band energies (6 atoms, 432 k-points, bands at 320 k-points): 10 s on 16 vCPUs (Intel Xeon).", "BoltzTraP2, band interpolation and Boltzmann transport, 2 runs (6 atoms, 4 bands): 8 s (77 irreducible k-points) and 8 s (189 irreducible k-points) on 4 vCPUs (Intel Xeon).", "Together these used 6.4 vCPU-minutes."]}}